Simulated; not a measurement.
{"material": "amorphous Al₀.₈Ga₀.₂O₁.₅ on Si", "family": "amorphous insulators on silicon, germanium and other cubic channels", "design": {"channel": "Si", "host": "Al", "guest": "Ga", "share": 0.2, "nitrogen": 0}, "what": "one periodic stack of amorphous Al₀.₈Ga₀.₂O₁.₅ and Si(001), with two interfaces", "formula": "Al43Ga11O97Si88", "method": "A stack is periodic, with two abrupt interfaces on Si(001), and has no native oxide, interlayer, hydrogen or fixed charge. The insulator has just enough extra anions to take the electrons of the faces' cut bonds. The insulator was melted and quenched between the faces by the learned potential PET-MAD, with every mass set to 25 u, under restraints that keep the channel whole, its back bonds free of anions, the anions apart and the film unpolarised. Then r²SCAN relaxed it for up to about eight steps at one k-point, with the channel's inner planes held, and lined up the two sides by the potentials at their atoms. The insulator's edges are medians over 6 cells of the glass alone, which PET-MAD quenched and r²SCAN relaxed. They are from PBE0 with 1/ε∞ of exact exchange, in one snapshot of PET-MAD's zero-point and 300 K vibrations. The channel's edges are HSE06's at r²SCAN's lattice, with the valence edge raised as spin–orbit coupling raises r²SCAN's. The code is our DFT code, but for the channel's lattice and spin–orbit shift and the glass's ε∞, which are VASP's.", "check_against_measurements": {"summary": "This method failed its check, against internal photoemission from one group on 12 channels and photoemission from seven groups on silicon. Between channels, a change in the insulator's conduction edge over the channel's valence edge was 0.68 eV off (root mean square), where 0.5 was allowed and predicting no change gives 0.70. A change of insulator was 0.69 eV off for electrons, against 0.64, and 0.87 for holes, against 0.92. Without silica, both were about twice as far off as predicting no change. Against internal photoemission, the conduction edges of insulators other than silica lay 0.5 eV too low on silicon, on average, and 0.5 eV too high on germanium. Barriers for holes were 0.7 eV too high on average, and Al₂O₃'s and HfO₂'s on silicon 0.9 to 2.3 eV too high. Nine of the alloy channels weren't compared, SiGe among them. The channel's gap, which the barrier for electrons subtracts, is unchecked, as are the density, the permittivity and the bonds.", "properties": {}}, "caveats": ["The potential feels no long-range field, and it sets where the ions near the interface end up, and so the interface's dipole. Melting eight pairs again in r²SCAN moved their mean barriers by up to 0.7 eV, and the standard errors leave that out.", "A stack has a gap if r²SCAN gives it over 0.3 eV at its one k-point. The others are averaged in, and the mean is unsound if they are the majority.", "By our own rule, a cell is partly crystallised if its cations' strongest Bragg peak is over half a perfect crystal's. Glassy ones have 0.15 to 0.4 of it, and some lie between.", "The hybrid's gaps of these glasses can miss those of real films by about 2 eV either way. Silica's is 9.9 eV against a measured 8.9 (Afanas'ev and Stesmans, 2000)."], "why_null": "On silicon, melts by this potential put the conduction edges of Al₂O₃, AlN and ZrO₂ 0.9 to 1.7 eV below those from internal photoemission, so such melts' barriers are left null where the cations are mostly Al or mostly Zr.", "against_photoemission": "This very pair wasn't compared. In the check's Al₂O₃ on Si, the insulator's conduction edge over the channel's valence edge is 1.37 eV below the median of 4 series of measurements (whose values span 0.6 eV), and the barrier for holes is 1.87 eV above the median of 6 series of measurements (whose values span 1.0 eV). This design may miss by another amount.", "this_stack": {"electron_barrier_ev": null, "hole_barrier_ev": null, "r2scan_gap_at_one_k_point_ev": 0.655}, "mean_of_all_stacks": {"electron_barrier_ev": null, "hole_barrier_ev": null, "percent_with_a_gap": 70.0}, "partly_crystallised": false, "strongest_bragg_peak_of_the_cations": 0.23, "mean_atom_of_the_channel_faces": {"bonds_to_insulator_anions": 2.0, "bonds_to_insulator_cations": 0.0, "bonds_along_the_face": 0.0, "share_with_under_four_bonds": 0.0}, "largest_force_left_ev_angstrom": 0.116, "quench_ps": 14.4, "structure_from_learned_potential": {"lattice_angstrom": [[10.88, 0.0, 0.0], [0.0, 10.88, 0.0], [0.0, 0.0, 31.813]], "sites_fractional": [["Si", 0.9798, 0.9837, 0.4288], ["Si", 0.2718, 0.2677, 0.4253], ["Si", 0.0169, 0.5205, 0.4327], ["Si", 0.2292, 0.719, 0.428], ["Si", 0.5151, 0.0212, 0.4369], ["Si", 0.7282, 0.2171, 0.4268], ["Si", 0.4763, 0.477, 0.4302], ["Si", 0.7796, 0.7738, 0.4313], ["Si", 0.119, 0.3745, 0.3872], ["Si", 0.3781, 0.1194, 0.3867], ["Si", 0.1237, 0.8709, 0.3875], ["Si", 0.3729, 0.6176, 0.3849], ["Si", 0.6254, 0.3727, 0.3878], ["Si", 0.8689, 0.1147, 0.3831], ["Si", 0.6222, 0.8734, 0.3912], ["Si", 0.8782, 0.6272, 0.3874], ["Si", 0.9964, 0.248, 0.3434], ["Si", 0.2492, 0.9965, 0.344], ["Si", 0.0003, 0.7498, 0.3425], ["Si", 0.2458, 0.4957, 0.3421], ["Si", 0.5013, 0.2491, 0.3431], ["Si", 0.7421, 0.9926, 0.3421], ["Si", 0.499, 0.7499, 0.3448], ["Si", 0.7504, 0.5001, 0.3446], ["Si", 0.125, 0.125, 0.2992], ["Si", 0.375, 0.375, 0.2992], ["Si", 0.125, 0.625, 0.2992], ["Si", 0.375, 0.875, 0.2992], ["Si", 0.625, 0.125, 0.2992], ["Si", 0.875, 0.375, 0.2992], ["Si", 0.625, 0.625, 0.2992], ["Si", 0.875, 0.875, 0.2992], ["Si", 0.0, 0.0, 0.2565], ["Si", 0.25, 0.25, 0.2565], ["Si", 0.0, 0.5, 0.2565], ["Si", 0.25, 0.75, 0.2565], ["Si", 0.5, 0.0, 0.2565], ["Si", 0.75, 0.25, 0.2565], ["Si", 0.5, 0.5, 0.2565], ["Si", 0.75, 0.75, 0.2565], ["Si", 0.125, 0.375, 0.2137], ["Si", 0.375, 0.125, 0.2137], ["Si", 0.125, 0.875, 0.2137], ["Si", 0.375, 0.625, 0.2137], ["Si", 0.625, 0.375, 0.2137], ["Si", 0.875, 0.125, 0.2137], ["Si", 0.625, 0.875, 0.2137], ["Si", 0.875, 0.625, 0.2137], ["Si", 0.0, 0.25, 0.171], ["Si", 0.25, 0.0, 0.171], ["Si", 0.0, 0.75, 0.171], ["Si", 0.25, 0.5, 0.171], ["Si", 0.5, 0.25, 0.171], ["Si", 0.75, 0.0, 0.171], ["Si", 0.5, 0.75, 0.171], ["Si", 0.75, 0.5, 0.171], ["Si", 0.125, 0.125, 0.1282], ["Si", 0.375, 0.375, 0.1282], ["Si", 0.125, 0.625, 0.1282], ["Si", 0.375, 0.875, 0.1282], ["Si", 0.625, 0.125, 0.1282], ["Si", 0.875, 0.375, 0.1282], ["Si", 0.625, 0.625, 0.1282], ["Si", 0.875, 0.875, 0.1282], ["Si", 0.0015, 0.9961, 0.0866], ["Si", 0.2433, 0.2573, 0.0881], ["Si", 0.9937, 0.5034, 0.0841], ["Si", 0.2539, 0.7526, 0.0856], ["Si", 0.5019, 0.9952, 0.0853], ["Si", 0.7462, 0.2594, 0.0851], ["Si", 0.499, 0.5038, 0.0848], ["Si", 0.7494, 0.7561, 0.0839], ["Si", 0.1234, 0.3774, 0.0429], ["Si", 0.3714, 0.1317, 0.0501], ["Si", 0.1315, 0.8789, 0.0428], ["Si", 0.383, 0.6361, 0.0417], ["Si", 0.6254, 0.3904, 0.0394], ["Si", 0.8745, 0.1244, 0.0481], ["Si", 0.6266, 0.8778, 0.038], ["Si", 0.8757, 0.6371, 0.0397], ["Si", 0.012, 0.2267, 0.0054], ["Si", 0.2365, 0.0342, 0.0051], ["Si", 0.0383, 0.7314, 0.9992], ["Si", 0.2421, 0.5187, 0.0043], ["Si", 0.5076, 0.2344, 0.0074], ["Si", 0.7312, 0.0382, 0.0016], ["Si", 0.5149, 0.7449, 0.992], ["Si", 0.7304, 0.5402, 0.9951], ["O", 0.3168, 0.8827, 0.5493], ["O", 0.2372, 0.2333, 0.7966], ["O", 0.6154, 0.1343, 0.9976], ["O", 0.8371, 0.5427, 0.735], ["O", 0.4079, 0.4952, 0.5659], ["Al", 0.6057, 0.7452, 0.7524], ["Al", 0.7289, 0.9607, 0.7917], ["O", 0.3929, 0.1985, 0.7402], ["O", 0.2705, 0.6784, 0.7086], ["Al", 0.0482, 0.9667, 0.7351], ["O", 0.2377, 0.2118, 0.4703], ["O", 0.2, 0.931, 0.898], ["O", 0.5993, 0.9519, 0.6301], ["Ga", 0.2913, 0.3358, 0.9295], ["O", 0.1203, 0.1281, 0.9838], ["O", 0.992, 0.6707, 0.6268], ["Al", 0.8496, 0.1677, 0.9266], ["O", 0.6148, 0.3521, 0.7557], ["Al", 0.2255, 0.9983, 0.6717], ["O", 0.2086, 0.0006, 0.7391], ["O", 0.1678, 0.008, 0.614], ["O", 0.0422, 0.1462, 0.8329], ["O", 0.4666, 0.58, 0.8575], ["Ga", 0.479, 0.0531, 0.6412], ["O", 0.0208, 0.792, 0.9533], ["Ga", 0.1074, 0.7907, 0.9047], ["O", 0.209, 0.2076, 0.8977], ["Al", 0.6471, 0.2252, 0.7836], ["Al", 0.9279, 0.4054, 0.7196], ["Al", 0.7715, 0.4476, 0.5825], ["Al", 0.7401, 0.3068, 0.8632], ["O", 0.8791, 0.8809, 0.4456], ["Al", 0.5942, 0.3397, 0.6524], ["O", 0.374, 0.3703, 0.4365], ["O", 0.1223, 0.4188, 0.8419], ["Al", 0.1585, 0.2523, 0.8447], ["Al", 0.4996, 0.0711, 0.841], ["O", 0.8195, 0.0332, 0.6753], ["O", 0.8647, 0.008, 0.8162], ["O", 0.8764, 0.9033, 0.6147], ["O", 0.4602, 0.0607, 0.8957], ["O", 0.5387, 0.2223, 0.8266], ["O", 0.0637, 0.9759, 0.6805], ["O", 0.0187, 0.9161, 0.5465], ["O", 0.9843, 0.8174, 0.8652], ["Al", 0.3408, 0.6793, 0.8564], ["O", 0.6443, 0.4318, 0.8518], ["O", 0.2998, 0.7721, 0.4685], ["O", 0.745, 0.758, 0.6576], ["Ga", 0.4046, 0.7487, 0.6781], ["O", 0.4033, 0.8268, 0.8678], ["O", 0.4332, 0.3789, 0.6458], ["O", 0.5311, 0.7124, 0.5299], ["Ga", 0.4099, 0.8046, 0.5074], ["O", 0.4903, 0.8307, 0.7715], ["O", 0.8117, 0.2609, 0.4647], ["O", 0.8284, 0.2892, 0.7056], ["Ga", 0.9705, 0.9915, 0.8583], ["O", 0.439, 0.2426, 0.9612], ["Al", 0.0505, 0.5258, 0.6317], ["Ga", 0.384, 0.042, 0.5355], ["O", 0.6971, 0.3112, 0.6105], ["Ga", 0.1888, 0.7131, 0.759], ["Al", 0.9301, 0.1855, 0.7947], ["Al", 0.3823, 0.2666, 0.6858], ["O", 0.4247, 0.3298, 0.8904], ["O", 0.2193, 0.5297, 0.641], ["Al", 0.8443, 0.7105, 0.614], ["O", 0.7935, 0.0411, 0.9561], ["Al", 0.0463, 0.4786, 0.7956], ["Al", 0.784, 0.194, 0.5786], ["O", 0.6782, 0.5317, 0.5417], ["O", 0.1247, 0.621, 0.4449], ["Ga", 0.8889, 0.6966, 0.7599], ["Al", 0.1646, 0.9401, 0.5618], ["Al", 0.8636, 0.9207, 0.558], ["O", 0.9591, 0.5643, 0.893], ["O", 0.2049, 0.6501, 0.8868], ["O", 0.6199, 0.1253, 0.4466], ["O", 0.9588, 0.4691, 0.476], ["O", 0.1362, 0.6193, 0.9909], ["Al", 0.4798, 0.4031, 0.8444], ["Al", 0.6299, 0.6301, 0.6559], ["Al", 0.514, 0.5406, 0.5304], ["Al", 0.3712, 0.509, 0.6181], ["O", 0.5589, 0.7129, 0.7019], ["O", 0.6295, 0.6004, 0.7766], ["Al", 0.1204, 0.1524, 0.4992], ["Ga", 0.9682, 0.0318, 0.6364], ["O", 0.2766, 0.7472, 0.8075], ["Al", 0.3972, 0.8643, 0.8119], ["Al", 0.6973, 0.6889, 0.5257], ["O", 0.6216, 0.6391, 0.9803], ["Al", 0.8145, 0.1348, 0.7162], ["O", 0.3207, 0.4585, 0.9664], ["O", 0.7425, 0.6984, 0.8562], ["O", 0.9521, 0.6122, 0.8088], ["O", 0.9808, 0.3478, 0.7717], ["O", 0.6782, 0.2125, 0.9049], ["Al", 0.1117, 0.5162, 0.8869], ["Ga", 0.6282, 0.5985, 0.8366], ["Al", 0.6742, 0.4854, 0.7374], ["O", 0.5069, 0.5212, 0.4767], ["Al", 0.3779, 0.9218, 0.9157], ["O", 0.0354, 0.0539, 0.4688], ["Al", 0.9013, 0.3372, 0.4993], ["O", 0.3648, 0.0225, 0.8122], ["O", 0.3651, 0.9139, 0.668], ["O", 0.6115, 0.9705, 0.8275], ["O", 0.1406, 0.5489, 0.7577], ["Al", 0.0228, 0.2944, 0.5809], ["O", 0.7863, 0.2445, 0.8143], ["O", 0.2917, 0.0167, 0.9577], ["O", 0.9554, 0.435, 0.5978], ["O", 0.9868, 0.0696, 0.9097], ["O", 0.7437, 0.5734, 0.6169], ["O", 0.1692, 0.2865, 0.6003], ["O", 0.3858, 0.4324, 0.8027], ["O", 0.7705, 0.0517, 0.5557], ["O", 0.4627, 0.9772, 0.4874], ["Al", 0.3344, 0.3362, 0.7656], ["Al", 0.2972, 0.1009, 0.7696], ["Al", 0.934, 0.4166, 0.9297], ["O", 0.1068, 0.4143, 0.9285], ["O", 0.9321, 0.1742, 0.6065], ["O", 0.7953, 0.7675, 0.5601], ["O", 0.4073, 0.1106, 0.5888], ["O", 0.9301, 0.2695, 0.9647], ["O", 0.7572, 0.814, 0.7633], ["Al", 0.1502, 0.0727, 0.9248], ["O", 0.952, 0.0949, 0.7473], ["O", 0.2931, 0.3889, 0.7149], ["Al", 0.517, 0.2058, 0.9138], ["O", 0.8119, 0.4843, 0.9578], ["O", 0.879, 0.3087, 0.8916], ["Al", 0.7401, 0.9162, 0.648], ["O", 0.8157, 0.3256, 0.5464], ["O", 0.2142, 0.0908, 0.5409], ["Al", 0.8967, 0.6754, 0.8579], ["O", 0.0332, 0.8044, 0.7522], ["O", 0.2932, 0.1471, 0.6607], ["O", 0.4464, 0.8172, 0.954], ["O", 0.6343, 0.4785, 0.683], ["Al", 0.2006, 0.5166, 0.6993], ["O", 0.7023, 0.0909, 0.7555], ["O", 0.7306, 0.7165, 0.4743], ["O", 0.4639, 0.6381, 0.6372], ["O", 0.0429, 0.4656, 0.6862], ["O", 0.5351, 0.1934, 0.6716], ["Al", 0.2509, 0.1549, 0.6028], ["O", 0.0282, 0.2613, 0.5249]]}, "structure_after_r2scan": {"lattice_angstrom": [[10.88, 0.0, 0.0], [0.0, 10.88, 0.0], [0.0, 0.0, 31.813]], "sites_fractional": [["Si", 0.9819, 0.9837, 0.4259], ["Si", 0.274, 0.2679, 0.4223], ["Si", 0.0193, 0.5191, 0.4301], ["Si", 0.2305, 0.7178, 0.4248], ["Si", 0.5191, 0.022, 0.432], ["Si", 0.7311, 0.2181, 0.4245], ["Si", 0.4791, 0.4771, 0.4277], ["Si", 0.7821, 0.774, 0.4292], ["Si", 0.1195, 0.3733, 0.3858], ["Si", 0.3788, 0.1191, 0.3846], ["Si", 0.1256, 0.8709, 0.3861], ["Si", 0.3758, 0.6181, 0.3835], ["Si", 0.6282, 0.3738, 0.3869], ["Si", 0.871, 0.1157, 0.3817], ["Si", 0.6241, 0.8712, 0.3898], ["Si", 0.8791, 0.6264, 0.3864], ["Si", 0.9969, 0.2482, 0.3422], ["Si", 0.2494, 0.9965, 0.3427], ["Si", 0.0006, 0.7498, 0.3418], ["Si", 0.2467, 0.4959, 0.3414], ["Si", 0.5028, 0.2502, 0.3423], ["Si", 0.7431, 0.9933, 0.3414], ["Si", 0.4997, 0.7502, 0.3435], ["Si", 0.7514, 0.5007, 0.3435], ["Si", 0.125, 0.125, 0.2992], ["Si", 0.375, 0.375, 0.2992], ["Si", 0.125, 0.625, 0.2992], ["Si", 0.375, 0.875, 0.2992], ["Si", 0.625, 0.125, 0.2992], ["Si", 0.875, 0.375, 0.2992], ["Si", 0.625, 0.625, 0.2992], ["Si", 0.875, 0.875, 0.2992], ["Si", 0.0, 0.0, 0.2565], ["Si", 0.25, 0.25, 0.2565], ["Si", 0.0, 0.5, 0.2565], ["Si", 0.25, 0.75, 0.2565], ["Si", 0.5, 0.0, 0.2565], ["Si", 0.75, 0.25, 0.2565], ["Si", 0.5, 0.5, 0.2565], ["Si", 0.75, 0.75, 0.2565], ["Si", 0.125, 0.375, 0.2137], ["Si", 0.375, 0.125, 0.2137], ["Si", 0.125, 0.875, 0.2137], ["Si", 0.375, 0.625, 0.2137], ["Si", 0.625, 0.375, 0.2137], ["Si", 0.875, 0.125, 0.2137], ["Si", 0.625, 0.875, 0.2137], ["Si", 0.875, 0.625, 0.2137], ["Si", 0.0, 0.25, 0.171], ["Si", 0.25, 0.0, 0.171], ["Si", 0.0, 0.75, 0.171], ["Si", 0.25, 0.5, 0.171], ["Si", 0.5, 0.25, 0.171], ["Si", 0.75, 0.0, 0.171], ["Si", 0.5, 0.75, 0.171], ["Si", 0.75, 0.5, 0.171], ["Si", 0.125, 0.125, 0.1282], ["Si", 0.375, 0.375, 0.1282], ["Si", 0.125, 0.625, 0.1282], ["Si", 0.375, 0.875, 0.1282], ["Si", 0.625, 0.125, 0.1282], ["Si", 0.875, 0.375, 0.1282], ["Si", 0.625, 0.625, 0.1282], ["Si", 0.875, 0.875, 0.1282], ["Si", 0.0008, 0.9959, 0.0864], ["Si", 0.2434, 0.2569, 0.0874], ["Si", 0.995, 0.5023, 0.0834], ["Si", 0.2544, 0.7508, 0.0849], ["Si", 0.5027, 0.994, 0.0854], ["Si", 0.7467, 0.2581, 0.0851], ["Si", 0.4985, 0.503, 0.0844], ["Si", 0.7503, 0.755, 0.0832], ["Si", 0.124, 0.3763, 0.0408], ["Si", 0.3706, 0.128, 0.0497], ["Si", 0.1293, 0.876, 0.0421], ["Si", 0.3804, 0.6316, 0.0402], ["Si", 0.6252, 0.3877, 0.039], ["Si", 0.8716, 0.1219, 0.0472], ["Si", 0.6255, 0.8768, 0.0372], ["Si", 0.8753, 0.6343, 0.0383], ["Si", 0.0104, 0.2239, 0.0048], ["Si", 0.2353, 0.0303, 0.0045], ["Si", 0.037, 0.7299, 0.9975], ["Si", 0.2398, 0.5178, 0.0003], ["Si", 0.5082, 0.2301, 0.0077], ["Si", 0.7292, 0.0364, 0.9999], ["Si", 0.5139, 0.7413, 0.9921], ["Si", 0.7274, 0.5374, 0.9943], ["O", 0.3215, 0.8822, 0.5441], ["O", 0.2403, 0.2308, 0.7984], ["O", 0.612, 0.1321, 0.9904], ["O", 0.8369, 0.5389, 0.7334], ["O", 0.4121, 0.4924, 0.5646], ["Al", 0.603, 0.7398, 0.7532], ["Al", 0.7377, 0.9556, 0.7904], ["O", 0.3799, 0.1859, 0.7377], ["O", 0.2707, 0.6636, 0.7095], ["Al", 0.052, 0.9628, 0.735], ["O", 0.2423, 0.2136, 0.4679], ["O", 0.196, 0.9305, 0.8956], ["O", 0.5994, 0.9635, 0.6259], ["Ga", 0.3061, 0.3267, 0.9295], ["O", 0.1191, 0.1248, 0.9825], ["O", 0.9918, 0.6697, 0.6253], ["Al", 0.8504, 0.1612, 0.9259], ["O", 0.6251, 0.3404, 0.7519], ["Al", 0.2333, 0.9841, 0.6598], ["O", 0.199, 0.9804, 0.7541], ["O", 0.1779, 0.0019, 0.6073], ["O", 0.0448, 0.1451, 0.8324], ["O", 0.463, 0.5701, 0.8559], ["Ga", 0.4892, 0.0767, 0.634], ["O", 0.0152, 0.7921, 0.9516], ["Ga", 0.1054, 0.7888, 0.9041], ["O", 0.2103, 0.2078, 0.8982], ["Al", 0.6514, 0.2174, 0.7825], ["Al", 0.9294, 0.4027, 0.7189], ["Al", 0.7744, 0.4463, 0.5813], ["Al", 0.7432, 0.3005, 0.8621], ["O", 0.8806, 0.8823, 0.4426], ["Al", 0.5995, 0.3421, 0.6525], ["O", 0.3743, 0.3727, 0.4327], ["O", 0.1218, 0.4175, 0.8427], ["Al", 0.1577, 0.2525, 0.846], ["Al", 0.5094, 0.0633, 0.8418], ["O", 0.8196, 0.0321, 0.6736], ["O", 0.8797, 0.0005, 0.8113], ["O", 0.8814, 0.905, 0.6136], ["O", 0.4665, 0.0521, 0.8963], ["O", 0.5407, 0.2147, 0.8239], ["O", 0.0797, 0.9875, 0.6796], ["O", 0.0209, 0.9103, 0.5423], ["O", 0.9842, 0.8145, 0.8633], ["Al", 0.3381, 0.6707, 0.857], ["O", 0.6468, 0.4238, 0.8485], ["O", 0.3001, 0.7721, 0.4657], ["O", 0.7381, 0.7616, 0.6531], ["Ga", 0.402, 0.7338, 0.6791], ["O", 0.3979, 0.8201, 0.8673], ["O", 0.436, 0.373, 0.6443], ["O", 0.5348, 0.7107, 0.5271], ["Ga", 0.415, 0.8007, 0.503], ["O", 0.4888, 0.8217, 0.7745], ["O", 0.811, 0.261, 0.4637], ["O", 0.8345, 0.287, 0.7014], ["Ga", 0.976, 0.9885, 0.8568], ["O", 0.436, 0.242, 0.9612], ["Al", 0.0521, 0.5255, 0.631], ["Ga", 0.3866, 0.0401, 0.529], ["O", 0.6983, 0.3104, 0.6092], ["Ga", 0.1839, 0.7059, 0.7584], ["Al", 0.9339, 0.1773, 0.7934], ["Al", 0.3845, 0.2591, 0.6846], ["O", 0.4338, 0.3167, 0.889], ["O", 0.2207, 0.5253, 0.6396], ["Al", 0.8441, 0.7088, 0.6127], ["O", 0.794, 0.0336, 0.9545], ["Al", 0.0446, 0.4743, 0.7963], ["Al", 0.7873, 0.1936, 0.5775], ["O", 0.6822, 0.5307, 0.5402], ["O", 0.1271, 0.6197, 0.4419], ["Ga", 0.8877, 0.6914, 0.759], ["Al", 0.1678, 0.9353, 0.5557], ["Al", 0.8682, 0.9196, 0.5567], ["O", 0.9532, 0.5628, 0.8912], ["O", 0.2005, 0.6461, 0.8867], ["O", 0.6218, 0.126, 0.4435], ["O", 0.9614, 0.4669, 0.4734], ["O", 0.137, 0.621, 0.9863], ["Al", 0.484, 0.387, 0.8418], ["Al", 0.6302, 0.6295, 0.6551], ["Al", 0.5174, 0.5387, 0.5286], ["Al", 0.373, 0.5032, 0.6169], ["O", 0.5603, 0.7111, 0.7017], ["O", 0.6282, 0.5929, 0.7755], ["Al", 0.1225, 0.1555, 0.4956], ["Ga", 0.9661, 0.0349, 0.638], ["O", 0.2705, 0.737, 0.8073], ["Al", 0.3851, 0.8575, 0.8117], ["Al", 0.7012, 0.6879, 0.5239], ["O", 0.6195, 0.6363, 0.9787], ["Al", 0.8161, 0.1353, 0.7147], ["O", 0.3154, 0.4651, 0.9597], ["O", 0.7399, 0.6957, 0.8518], ["O", 0.9505, 0.6094, 0.8074], ["O", 0.9807, 0.344, 0.7709], ["O", 0.681, 0.2041, 0.9029], ["Al", 0.1055, 0.513, 0.8894], ["Ga", 0.624, 0.5919, 0.8362], ["Al", 0.6752, 0.4809, 0.7369], ["O", 0.5096, 0.5177, 0.4749], ["Al", 0.3786, 0.916, 0.9158], ["O", 0.039, 0.0565, 0.4653], ["Al", 0.9033, 0.3368, 0.4975], ["O", 0.3746, 0.0181, 0.8136], ["O", 0.3544, 0.8883, 0.6673], ["O", 0.628, 0.9722, 0.8277], ["O", 0.1377, 0.5402, 0.7571], ["Al", 0.0269, 0.2935, 0.5792], ["O", 0.7899, 0.2356, 0.8133], ["O", 0.2895, 0.0105, 0.9565], ["O", 0.9608, 0.4344, 0.5959], ["O", 0.9873, 0.0674, 0.908], ["O", 0.7461, 0.5708, 0.6161], ["O", 0.1735, 0.2795, 0.5981], ["O", 0.3984, 0.4219, 0.7983], ["O", 0.7751, 0.051, 0.5546], ["O", 0.4669, 0.9748, 0.4823], ["Al", 0.331, 0.3271, 0.7641], ["Al", 0.2946, 0.093, 0.7732], ["Al", 0.927, 0.4109, 0.9303], ["O", 0.0928, 0.4117, 0.9302], ["O", 0.9361, 0.1734, 0.6053], ["O", 0.7976, 0.7669, 0.5593], ["O", 0.4165, 0.1174, 0.58], ["O", 0.9245, 0.2637, 0.9644], ["O", 0.7565, 0.8086, 0.7615], ["Al", 0.1496, 0.0705, 0.9245], ["O", 0.9553, 0.0953, 0.7438], ["O", 0.2917, 0.3792, 0.7127], ["Al", 0.5239, 0.1948, 0.9163], ["O", 0.8009, 0.4798, 0.9551], ["O", 0.88, 0.3041, 0.8905], ["Al", 0.7381, 0.9193, 0.6445], ["O", 0.8197, 0.3246, 0.5454], ["O", 0.2178, 0.0891, 0.5364], ["Al", 0.894, 0.6739, 0.8569], ["O", 0.029, 0.7948, 0.747], ["O", 0.3158, 0.1315, 0.6532], ["O", 0.4464, 0.811, 0.9529], ["O", 0.6362, 0.4793, 0.6822], ["Al", 0.2003, 0.5093, 0.699], ["O", 0.7071, 0.0852, 0.7537], ["O", 0.7355, 0.7172, 0.4729], ["O", 0.466, 0.6303, 0.6366], ["O", 0.0431, 0.4637, 0.6848], ["O", 0.544, 0.1965, 0.6718], ["Al", 0.2577, 0.1503, 0.5952], ["O", 0.031, 0.2611, 0.5231]]}, "definitions": "The barrier for holes is the channel's valence edge less the insulator's, and that for electrons is the insulator's conduction edge less the channel's. By our own rule, the glass's valence edge passes over one filled level for every 20 anions, which in oxides usually puts it 0.2 to 0.7 eV under the highest, and with nitrogen can put it further. Its conduction edge passes over up to as many empty levels that are spread over fewer than ten atoms.", "run_times": ["r²SCAN and HSE06 on the channel's crystal in our DFT code (8 atoms): 26 s on 16 vCPUs (Intel Xeon).", "melt, quench and vibrations of the glass with PET-MAD, 6 runs (125 atoms): 2,874 to 4,564 s each on 4 vCPUs (AMD EPYC).", "r²SCAN relaxation of the glass in our DFT code, 6 runs (125 atoms): 117 to 201 s each on 16 vCPUs (AMD EPYC).", "levels of the glass in our DFT code, once with HSE06 and twice with dielectric-dependent PBE0, 6 runs (125 atoms): 174 to 413 s each on 16 vCPUs (AMD EPYC, Intel Xeon).", "melt and quench of the insulator on the channel with PET-MAD, 10 runs (239 atoms): 828 to 1,160 s each on 16 vCPUs (AMD EPYC, Intel Xeon).", "r²SCAN relaxation of the stack in our DFT code, 10 runs (239 atoms): 98 to 275 s each on 16 vCPUs (AMD EPYC, Intel Xeon)."]}